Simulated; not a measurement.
{"material": "amorphous Si₇₁Al₂₀Mg₉ oxide", "family": "silicate glasses and oxynitrides", "design": {"base": "Si", "second": "Al", "second_percent": 20, "third": "Mg", "third_percent": 9, "fourth": null, "fourth_percent": 0, "nitrogen": 0}, "nominal_atomic_percent": {"Al": 7.12, "Mg": 3.2, "O": 64.41, "Si": 25.27}, "method": "The learned potential PET-MAD-S 1.6 cooled 6 melts of about 99 atoms (starting temperature 4100 to 4300 K) at 90 to 95 K/ps, with its pressure corrected to DFT's, to 45% of their starting temperature, and then to 300 K in a few ps. r²SCAN+rVV10 then relaxed each glass's atoms and volume at 0 K. Springs kept the hot anions from pairing. So fast a quench leaves more disorder than a real glass has, and the composition may really crystallise or unmix. VASP then calculated the cells in r²SCAN+rVV10 at one k-point, without spin. A cell counts as relaxed if no force is over 0.15 eV/Å. A learned potential proposes how the ions follow a strain or a field, and directions in which it slides are pinned. That can leave one cell's modulus a fifth too high. The moduli are Voigt's averages, an upper bound. Neighbours are counted within 1.32 times the cation's usual distance to its three nearest anions, and their means are over the cations. The mean bond length averages each kind of bond's median. The formation energy is from the elements' crystals and molecules, whose runs had their own cutoff and k-meshes, with no correction. The electrons' responses are plain r²SCAN's. The spectrum is of independent electrons on a finer mesh, with the empty bands raised by HSE06's shift. Tauc's line is fitted where α is 30,000 to 200,000 per cm, and no gap is given where it ends well below the cells' lowest transitions. The index is at 633 nm, from ε∞ in a finite field, with that spectrum's dispersion.", "check_against_measurements": {"summary": "Against measurements on dense films and bulk glasses of oxides and oxynitrides, this method's mean error, and its root-mean-square error in a change, were: density 1% low and 5% (45 cases); Young's modulus 18% low and 21% (29 cases); index 1% high and 3% (34 cases); dielectric constant κ 3% low and 37% (76 cases); Tauc gap 13% low and 23% (31 cases, and 1 with no value). Over amorphous materials of all sorts, they were 1% high and 2% for 50 bond lengths, and 1% high and 13% for 53 coordination numbers. No formation energy or thermal conductivity was compared.", "properties": {"density": {"bar": "met", "least_change_taken_as_resolved": "12%"}, "Young's modulus": {"bar": "missed, with an error in a change of 21% (23% among films), against a bar of 11% and 64% for predicting no change", "least_change_taken_as_resolved": "26%"}, "refractive index": {"bar": "missed, with an error in a change of 4.1% among films, against a bar of 3.5% and 19% for predicting no change", "least_change_taken_as_resolved": "7%"}, "dielectric constant κ": {"bar": "missed, with an error in a change of 37% (45% among films), against a bar of 15% and 90% for predicting no change", "least_change_taken_as_resolved": "57%"}, "Tauc gap": {"bar": "missed, with an error in a change of 23%, against a bar of 9% and 39% for predicting no change", "least_change_taken_as_resolved": "26%"}, "mean bond length": {"bar": "missed, with an error in a change of 2.7% among films, against a bar of 2% and 22% for predicting no change", "least_change_taken_as_resolved": "4%"}, "mean coordination number": {"bar": "missed, with an error in a change of 13% (15% among films), against a bar of 10% and 69% for predicting no change", "least_change_taken_as_resolved": "17%"}}}, "density_g_per_cm3": {"mean": 2.341, "standard_error": 0.03, "cells": 6}, "youngs_modulus_gpa": {"mean": 69.176, "standard_error": 3.662, "cells": 6}, "refractive_index": {"mean": 1.497, "standard_error": 0.008, "cells": 4}, "static_dielectric_constant": {"mean": 4.67, "standard_error": 0.106, "cells": 4}, "tauc_gap_ev": {"mean": 6.761, "standard_error": 0.041, "cells": 4}, "mean_coordination": {"mean": 4.042, "standard_error": 0.012, "cells": 6}, "mean_bond_length_angstrom": {"mean": 1.685, "standard_error": 0.002, "cells": 6}, "formation_energy_ev_per_atom": {"mean": -2.998, "standard_error": 0.007, "cells": 6}, "reuss_lower_bound_on_youngs_modulus_gpa": 60.578, "neighbours": {"Al": {"O": {"number": 4.048, "median_distance_angstrom": 1.753}}, "Mg": {"O": {"number": 4.368, "median_distance_angstrom": 2.01}}, "O": {"Al": {"number": 0.443, "median_distance_angstrom": 1.753}, "Mg": {"number": 0.216, "median_distance_angstrom": 2.01}, "Si": {"number": 1.573, "median_distance_angstrom": 1.621}}, "Si": {"O": {"number": 4.0, "median_distance_angstrom": 1.621}}}, "spectrum": {"note": "Near and below the gap it includes the defect states that so fast a quench leaves.", "photon_energy_ev": [5.8, 6.3, 6.8, 7.3, 7.8, 8.3, 8.8, 9.3, 9.8], "epsilon_2": [0.002, 0.011, 0.034, 0.085, 0.16, 0.294, 0.458, 0.69, 0.914]}, "notes_on_the_results": {"remarks": ["HSE06's highest filled and lowest empty levels at Γ, which may be a defect's, lie 5.98, 5.03, 5.46, 5.77 eV apart in the cells. It puts the six levels on each side of the gap 1.12 eV further apart, on average, than r²SCAN does.", "Tauc's line is fitted to the cells' mean r²SCAN spectrum of independent electrons, raised by that much, where α is 30,000 to 200,000 cm⁻¹. α first reaches 10,000 cm⁻¹ at 7.00 eV and 100,000 cm⁻¹ at 8.65 eV.", "The cells' own indices are 1.516, 1.479, 1.497, 1.497, and those cells' mean density is 2.346 g/cm³."]}, "run_times": ["melt and quench on the learned potential PET-MAD-S 1.6 (with VASP's single points, to correct its pressure), 6 runs (96 to 104 atoms): 6,403 to 7,622 s each on 4 vCPUs (AMD EPYC).", "r²SCAN+rVV10 relaxation in VASP, 6 runs (96 to 104 atoms): 242 to 549 s each on 16 vCPUs (AMD EPYC, Intel Xeon).", "r²SCAN response to a field in VASP, 4 runs (96 to 101 atoms): 902 to 1,183 s each on 16 vCPUs (AMD EPYC, Intel Xeon).", "r²SCAN+rVV10 force constants in VASP, 4 runs (96 to 101 atoms): 446 to 744 s each on 16 vCPUs (AMD EPYC, Intel Xeon).", "r²SCAN+rVV10 elastic constants in VASP, 6 runs (96 to 104 atoms): 562 to 980 s each on 16 vCPUs (AMD EPYC, Intel Xeon).", "HSE06 levels in VASP, 4 runs (96 to 101 atoms): 118 to 151 s each on 16 vCPUs (AMD EPYC, Intel Xeon).", "r²SCAN optical spectrum in VASP, 4 runs (96 to 101 atoms): 521 to 607 s each on 16 vCPUs (AMD EPYC, Intel Xeon).", "r²SCAN response to a field in VASP (again, by damped steps, as the Born charges had missed their sum rule), 3 runs (96 to 101 atoms): 1,537 to 2,163 s each on 16 vCPUs (AMD EPYC, Intel Xeon)."]}